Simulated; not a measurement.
{"formula": "Na2YGaCl6", "space_group": "R3", "property": "spin–orbit splittings at the band edges", "method": {"name": "r²SCAN with spin–orbit coupling", "program": "dft", "known_error": "In our tests on 11 semiconductors with no atom heavier than tellurium, r²SCAN's split-off energies were typically 5% under the measured ones (in Carrier and Wei, arXiv:cond-mat/0403409), while its gaps are usually too narrow, and its spin splittings have had only one test against measurement (Sakano et al., arXiv:1205.3005)."}, "notes": ["The bands, and so the gap, were made self-consistent with spin–orbit coupling, with no atom moved.", "Coordinates of k are in the reciprocal axes of the conventional cell.", "The remaining notes are on the crystal's structure and ground state.", "The gap of a halide in r²SCAN+rVV10 is typically 25 to 35% too narrow, by our tests."], "values": {"r²SCAN_gap_without_the_coupling_eV": 4.19, "r²SCAN_gap_with_the_coupling_eV": 4.16, "valence_top_at": "zone-boundary point k = (0, 0, 1.5)", "conduction_bottom_at": "near k = (0.6, −0.17, 0.24)", "valence_spin_splitting_meV": 0, "valence_spin_splitting_coefficient_α_eV_Å": "under 0.05", "conduction_spin_splitting_meV": 33}, "structure": {"cell": {"a": 6.984, "c": 18.96}, "sites": [["Na", "3a", 0, 0, 0], ["Na", "3a", 0, 0, 0.4865], ["Y", "3a", 0, 0, 0.6825], ["Ga", "3a", 0, 0, 0.1988], ["Cl", "9b", 0.0026, 0.3503, 0.4198], ["Cl", "9b", 0.0299, 0.7231, 0.5926]], "relaxed_in": "r²SCAN+rVV10", "starting_structure": "a calculated one from the Alexandria database"}, "ground_state": {"method": "r²SCAN+rVV10", "program": "dft", "energy_above_hull_meV_per_atom": 65, "magnetic_order": "none"}, "notes_on_the_results": {"notes": ["Without the coupling, neither edge is a threefold level that lies clear of the other bands, so no split-off energy is given.", "Spins at the valence edge: the band's two branches lie within 1 meV of each other. Near the zone-boundary point k = (0, 0, 1.5) they have no splitting that is linear in k, or one with a coefficient under 0.05 eV Å. The fit gives about 0.021, which is too small to be resolved here.", "Spins at the conduction edge: the band's two branches lie 33 meV apart. The edge lies 0.173 Å⁻¹ from the zone-boundary point k = (0.5, 0, 0.5), where time reversal makes them meet, and 38 meV lower than the band there. That is more than the splitting, so the edge has been moved by something else, and no linear coefficient describes it. Close to that point the band's branches part by 2αk, with α of 0.28 eV Å roughly along [1 2 0], 0.16 roughly along [3 1 −1], and next to nothing at right angles to both, which doesn't count as the edge's."]}, "run_times": {"this_property": ["r²SCAN single point, 2 runs (10 atoms): 9 s (50 k-points) and 20 s (162 k-points) on 4 vCPUs (Intel Xeon).", "r²SCAN single point with band energies, 3 runs (10 atoms, 50 k-points): from 19 s (bands at 25 k-points) to 26 s (bands at 41 k-points) on 4 vCPUs (Intel Xeon), summing to 67 s.", "r²SCAN+SOC single point with band energies (10 atoms, 50 k-points, with a search for the band edges over many further k-points): 15 s on 16 vCPUs (AMD EPYC).", "Together these used 10 vCPU-minutes."]}}